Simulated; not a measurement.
{"formula": "Ta2AuAl", "space_group": "Pmmm", "property": "electric field gradients and quadrupole couplings", "method": {"name": "r²SCAN", "program": "dft", "known_error": "These runs use's own PAW data, which differ from the ground state's."}, "notes": ["The gradients are for atoms at rest. Vzz is the tensor's principal value of largest size. A coupling is the size of eQVzz/h, for the isotope's tabulated quadrupole moment Q (Stone, IAEA, INDC(NDS)-0833, 2021).", "Spin–orbit coupling is left out, which can move the gradients at and beside Ta and Au. In our tests it moved some heavy elements' by next to nothing, and Bi's in Bi₂Se₃ by over half."], "caution": "Some of these results are doubtful; see the notes after them.", "values": {"sites": {"Ta": {"Vzz_1e21_V_per_m2": 14.1, "asymmetry": 0.07, "isotope": "181Ta", "quadrupole_coupling_size_MHz": 1080, "highest_NQR_line_MHz": 231}, "Au": {"Vzz_1e21_V_per_m2": -20.0, "asymmetry": 0.61, "Vzz_axis": "along b", "isotope": "197Au", "quadrupole_coupling_size_MHz": 265, "highest_NQR_line_MHz": 140}, "Al": {"Vzz_1e21_V_per_m2": -2.58, "asymmetry": 0.21, "isotope": "27Al", "quadrupole_coupling_size_MHz": 9.14, "highest_NQR_line_MHz": 2.72}}}, "structure": {"cell": {"a": 2.89, "b": 4.199, "c": 5.565}, "sites": [["Ta", "2q", 0, 0, 0.2575], ["Au", "1f", 0.5, 0.5, 0], ["Al", "1h", 0.5, 0.5, 0.5]], "relaxed_in": "r²SCAN", "starting_structure": "a calculated one from the Alexandria database"}, "ground_state": {"method": "r²SCAN", "program": "dft", "energy_above_hull_meV_per_atom": 85, "magnetic_order": "none"}, "notes_on_the_results": {"notes": ["By Löwdin's projections in the DFT code, Au's d orbitals hold 9.46 electrons, and dxy + dx²−y² − (dxz + dyz)/2 − dz² is +0.05, with z along the axis of Vzz. These counts move charge from anions to cations, so they compare only between sites with like neighbours, and to about 0.03 electron. A positive imbalance makes Vzz more positive, but uneven p orbitals, which aren't counted, often outweigh it.", "The gradient at Au is less sure than the known error says. Those of linear gold(I) were 11 to 38% too small, and those of square-planar gold(III) up to 1.9 mm/s off, most of all where the measured one is near zero.", "At Ta and Al, a coarser mesh of k-points may change the gradient by up to a quarter, or by 0.04 × 10²¹ V/m² where it is small."]}, "run_times": {"this_property": ["r²SCAN single point with electric field gradients (4 atoms, 14,364 k-points): 3.3 min on 4 vCPUs (Intel Xeon).", "r²SCAN single point with electric field gradients on a coarser k-mesh as a check (4 atoms, 5,600 k-points): 1.9 min on 4 vCPUs (Intel Xeon).", "r²SCAN single point (4 atoms, 3,168 k-points): 34 s on 4 vCPUs (Intel Xeon).", "Together these used 23 vCPU-minutes."]}}